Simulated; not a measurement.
{"formula": "Cs2CoI4", "space_group": "Pnma", "property": "electric field gradients and quadrupole couplings", "method": {"name": "r²SCAN+U+rVV10 (U = 2.3 eV on Co)", "program": "dft", "known_error": "In our tests on 74 crystals, none a known magnet or with a U, 83 quadrupole couplings lay typically 10% from the measured ones, but small ones can be far off, and in four salts with nearly degenerate d orbitals Fe's Mössbauer splittings were mostly 1.6 to 3 times too large."}, "notes": ["The gradients are for atoms at rest. Vzz is the tensor's principal value of largest size. A coupling is the size of eQVzz/h, for the isotope's tabulated quadrupole moment Q (Stone, IAEA, INDC(NDS)-0833, 2021). A site's number counts its element's sites in the structure's order.", "Spin–orbit coupling is left out, which can move the gradients at and beside I. In our tests it moved some heavy elements' by next to nothing, and Bi's in Bi₂Se₃ by over half.", "The gradients are those of the magnetic state, whose order, uneven filling of the orbitals or slight distortion can give a site a gradient or an asymmetry that the structure's symmetry forbids. Where it makes a site's atoms differ, the largest is given. An NQR line leaves out the hyperfine field of that order, which would split it.", "The remaining notes are on the crystal's structure and ground state.", "In our tests on five chlorides and bromides, the gap in r²SCAN with a U was up to 1.5 eV too narrow.", "With spin–orbit coupling a gap in r²SCAN+U+rVV10 is usually too narrow, so it needn't be nearer the real one than the gap without.", "r²SCAN+U+rVV10 can choose the wrong magnetic order, or give one to a crystal that really has none."], "caution": "Some of these results are doubtful; see the notes after them.", "values": {"sites": {"Cs1": {"Vzz_1e21_V_per_m2": -3.21, "asymmetry": 0.6, "isotope": "133Cs", "quadrupole_coupling_size_MHz": 0.266, "highest_NQR_line_MHz": 0.055}, "Cs2": {"Vzz_1e21_V_per_m2": 2.17, "asymmetry": 0.02, "isotope": "133Cs", "quadrupole_coupling_size_MHz": 0.18, "highest_NQR_line_MHz": 0.039}, "Co": {"Vzz_1e21_V_per_m2": -0.94, "asymmetry": 0.85, "isotope": "59Co", "quadrupole_coupling_size_MHz": 9.55, "highest_NQR_line_MHz": 1.89}, "I1": {"Vzz_1e21_V_per_m2": 25.5, "asymmetry": 0.08, "Vzz_axis": "towards a neighbouring Co", "isotope": "127I", "quadrupole_coupling_size_MHz": 424, "highest_NQR_line_MHz": 127}, "I2": {"Vzz_1e21_V_per_m2": 25.7, "asymmetry": 0.01, "Vzz_axis": "towards a neighbouring Co", "isotope": "127I", "quadrupole_coupling_size_MHz": 428, "highest_NQR_line_MHz": 128}, "I3": {"Vzz_1e21_V_per_m2": 24.4, "asymmetry": 0.06, "Vzz_axis": "towards a neighbouring Co", "isotope": "127I", "quadrupole_coupling_size_MHz": 406, "highest_NQR_line_MHz": 122}}}, "structure": {"cell": {"a": 10.806, "b": 8.198, "c": 14.219}, "sites": [["Cs", "4c", 0.0242, 0.25, 0.1634], ["Cs", "4c", 0.3681, 0.25, 0.8989], ["Co", "4c", 0.2644, 0.25, 0.5774], ["I", "4c", 0.1859, 0.25, 0.4043], ["I", "4c", 0.5038, 0.25, 0.6051], ["I", "8d", 0.1702, 0.5079, 0.6541]], "relaxed_in": "r²SCAN+U+rVV10 (U = 2.3 eV on Co)", "starting_structure": "a calculated one from the Materials Project"}, "ground_state": {"method": "r²SCAN+U+rVV10", "program": "dft", "energy_above_hull_meV_per_atom": 0, "magnetic_order": "antiferromagnetic"}, "notes_on_the_results": {"notes": ["By Löwdin's projections, I1's p orbital along the axis of Vzz holds 1.71 electrons, and the two across it 1.85 each on average; I2's p orbital along the axis of Vzz holds 1.72 electrons, and the two across it 1.86 each on average; I3's p orbital along the axis of Vzz holds 1.71 electrons, and the two across it 1.85 each on average. These counts move charge from anions to cations, so they compare only between sites with like neighbours, and to about 0.03 electron. In our tests an imbalance of under 0.2 electron followed the gradient poorly.", "Where the asymmetry is near 1, Vzz's sign and axis say little.", "The remaining notes are on the crystal's structure and ground state.", "The electrons with a U may settle in several states, and this is the lowest that a search found in this cell.", "The ground state's band edges weren't searched for again with spin–orbit coupling, so its gap with that may be too wide."]}, "run_times": {"this_property": ["r²SCAN+U+rVV10 single point with electric field gradients (56 atoms, 24 k-points, spin-polarised): 9.9 min on 32 vCPUs (Intel Xeon).", "r²SCAN+U+rVV10 single point (56 atoms, 24 k-points, spin-polarised): 12 min on 32 vCPUs (Intel Xeon).", "Together these used 12 vCPU-hours."]}}